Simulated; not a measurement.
{"series": "Guests making the same hops into vacancies of amorphous Ru₈₀P₂₀, in which only the guest changes", "guest": "Y", "host": "amorphous Ru₈₀P₂₀", "what": "One Y atom on a site of Ru, hopping into a vacancy of that site's element beside it. A real glass needn't diffuse by vacancies, which can close up, above all when it's warm.", "method": "Plane-wave PAW DFT in our DFT code, in neutral cells at the host's own lattice, with a Gaussian smearing of 0.1 eV and no vibrational terms. r²SCAN relaxed the atoms to about 0.025 eV/Å, and ran climbing-image elastic bands to 0.06, at the one k-point (¼, ¼, ¼) and without the program's default test that a top has only one unstable direction. Its energies are single points with a search for lower electronic states, on a shifted 2×2×2 mesh, with a smooth cutoff centred on 510 eV, and are extrapolated to no smearing. PBEsol and RPBE have the same structures, scaled to the host's volume in that functional, with no relaxation or search of their own, so a very low barrier can come out negative. They start from r²SCAN's state, or for a foreign guest from V to Ni afresh, with a moment on it.", "search": "The learned potential PET-MAD-S 1.6 tried 96 random vacancies, each with up to three of its nearest like atoms. 89 stayed open at both ends of a hop with a barrier, and each took its easiest such hop. r²SCAN ran 12 of them for the host's own atom, and these are among those that it confirmed. So they aren't a fair sample of all its sites, and probably favour that atom over a guest. A guest starts from that atom's band. The potential also relaxed three bowed paths for it, and r²SCAN ran the lowest that went another way, if that was about as low. Other neighbours' hops, and the vacancy's way back round the guest, weren't tried.", "definitions": "The substitution energy is that of exchanging a host atom for the guest, with both elements as reservoirs. It and the binding count from any lower state to which the host relaxed once its atom was put back (host_settled_by_eV). A vacancy's formation energy is against its own element too. The binding is positive where the guest makes the vacancy cheaper to form. The barrier is the path's top over its start. The activation over the host's own atom is the guest's barrier, less that atom's on the same hop and less the binding. An element's reference is its crystal, relaxed in each functional: hexagonal close-packed Y (μB an atom: 0.7 in r²SCAN, though the real metal is no magnet); hexagonal close-packed Ru. A rate is (kT/h) exp(−barrier/kT), with that prefactor assumed, for a guest that is already at the start. It ignores the hop back, and so is no rate of diffusion. Neighbours lie within 0.45 Å of the sum of the two covalent radii. Charges and volumes are Bader's, and are null where the program warned of unstable basins at or beside the guest, and for Be, whose charges proved erratic. Moments are Hirshfeld's, and in a host that is otherwise no magnet a small one on the cell alone may be an artefact. atoms_near lists those within 3.6 Å of the guest, by their x, y and z from it in Å. band is at the one k-point, and gives each image's distance of the guest from its start in Å, and its energy in eV. Of the other bands, an unfinished one was usually stopped as too high, so its top is no saddle, and one to no well ends under 0.05 eV below its top. band's_warnings are the program's own codes. estimated_change_at_a_relaxed_volume_eV comes from the pressures and the bulk modulus, and isn't included in any value.", "lab_check": "This missed its check. In 16 cases in Pd–Cu–Si and Fe–Ni–B glasses, changes between guests in the main method's mean activation over the host's own atom were set against those in measured activation energies of diffusion (as tabulated by Faupel et al., Rev. Mod. Phys., 2003). They were off by a mean of 0.92 eV, or 105% of their measured size, and 20 of the 45 over 0.3 eV had the right sign. No barrier, binding, substitution energy or vacancy's energy was checked by itself.", "known_errors": "Sites differ, and one guest's barriers in one host scatter by a median 60% of their mean. A missed path leaves a barrier too high. Twice as many bowed paths from another seed moved 48 barriers by a mean of 0.000 eV (0.0% of their mean size). Going from the one k-point to the mesh moved 1309 barriers of voids and vacancies by a mean of 0.05 eV (5% of their mean size), and a 3×3×3 mesh then moved 16 voids' barriers by a mean of 0.02 eV (1% of their mean size). VASP's r²SCAN, on the same structures, differed from 23 barriers by a mean of 0.005 eV (0.5% of their mean size). The test of a top's order left 13 voids' barriers unchanged, 12 of them in metallic glasses. Three more, in trial cells of nitrides, gave no comparison, as the repeat found a lower start. No larger cell was tried.", "the_host": {"cells": "3 periodic cells with no surface, chosen from four or five for a low energy and no strong Bragg peak, though so small a cell can be partly ordered or demixed. Learned potentials quenched them from the melt (NEP89, under 1 GPa, at about 2 and 40 K/ps). The learned PET-MAD-S 1.6 annealed each briefly and kept whichever of 500 or more local disturbances, swaps of unlike atoms among them, lowered it, and r²SCAN relaxed it to about zero stress. Such a glass can still settle further, and a deposited film can be more porous, less pure or crystalline.", "atoms_in_a_cell": {"P": 20, "Ru": 80}, "in_r²SCAN_without_spin": {"density_g_cm3": 10.66, "one_cell's_rough_bulk_modulus_GPa": 290, "states_at_the_Fermi_level_per_eV_and_atom": 0.82, "mean_Bader_charges_e": {"P": -0.18, "Ru": 0.04}}}, "over_the_hops": {"on_Ru_sites": {"substitution_energy_eV": {"count": 4, "mean": {"r²SCAN": -0.65, "PBEsol": -0.54, "RPBE": -0.54}, "r²SCAN's_range": [-1.36, -0.07], "r²SCAN's_standard_error": 0.28, "methods'_agreement_beyond_0.05_eV": {"on_each_member's_sign": {"agree": 3, "disagree": 0, "too_close_to_tell": 1}, "on_each_pair's_order": {"agree": 6, "disagree": 0}}}, "binding_to_the_vacancy_eV": {"count": 1, "mean": {"r²SCAN": 0.5, "PBEsol": 0.56, "RPBE": 0.47}, "methods'_agreement_beyond_0.05_eV": {"on_each_member's_sign": {"agree": 1, "disagree": 0}}}, "barrier_eV": {"count": 1, "mean": {"r²SCAN": 0.66, "PBEsol": 0.77, "RPBE": 0.61}, "methods'_agreement_beyond_0.05_eV": {"on_each_member's_sign": {"agree": 1, "disagree": 0}}}, "activation_over_the_host's_own_atom_eV": {"count": 1, "mean": {"r²SCAN": -0.51, "PBEsol": -0.44, "RPBE": -0.48}, "methods'_agreement_beyond_0.05_eV": {"on_each_member's_sign": {"agree": 1, "disagree": 0}}}}}, "hops": [{"hop": 1, "cell": 1, "between_sites_of": "Ru", "no_barrier": "The guest hardly rests at its start, as its path rises by under 0.05 eV, on the band or in the single points.", "no_binding": "The pair falls from its start with hardly any barrier, so that is no resting place.", "substitution_energy_eV": {"r²SCAN": -0.38, "PBEsol": -0.25, "RPBE": -0.28}, "barrier_of_the_host's_own_atom_eV": {"PBEsol": 1.78, "RPBE": 1.57}, "vacancy's_formation_energy_with_no_guest_eV": {"r²SCAN": 1.56, "PBEsol": 1.79, "RPBE": 1.5}, "in_r²SCAN": {"with_no_vacancy": {"distance_from_the_site_Å": 0.2, "neighbours": {"P": {"count": 1, "shortest_Å": 2.69, "mean_Å": 2.69}, "Ru": {"count": 13, "shortest_Å": 2.71, "mean_Å": 3.0}}, "charge_e": 1.54, "volume_Å³": 12.3, "moment_μB": 0.0}, "at_the_start": {"neighbours": {"P": {"count": 2, "shortest_Å": 2.76, "mean_Å": 2.92}, "Ru": {"count": 11, "shortest_Å": 2.65, "mean_Å": 2.98}}, "charge_e": 1.58, "volume_Å³": 13.1, "moment_μB": 0.0, "atoms_near": "Ru -1.04 1.75 -1.69; Ru 1.27 -0.04 2.34; Ru -2.19 1.30 0.90; P 0.36 -2.07 -1.79; Ru 1.64 -2.24 0.33; Ru 2.87 0.36 -0.03; Ru -1.62 -0.80 -2.32; Ru 1.51 1.32 -2.33; P -0.31 1.63 2.60; Ru -0.83 -2.85 0.87; Ru -2.88 -1.30 0.19; Ru -1.55 -0.57 2.71; Ru 2.60 -1.23 -2.14"}}}, {"hop": 2, "cell": 1, "between_sites_of": "Ru", "no_barrier": "From both sites the guest relaxed to within 1 Å of one place, so it makes no hop between them.", "no_binding": "The guest's places with and without the vacancy are 1.6 Å apart, so the difference between two sites might count as binding.", "doubts": ["At the start, the guest lies over 1 Å from its place in the hop of the host's own atom."], "substitution_energy_eV": {"r²SCAN": -0.78, "PBEsol": -0.63, "RPBE": -0.64}, "barrier_of_the_host's_own_atom_eV": {"r²SCAN": 0.57, "PBEsol": 0.5, "RPBE": 0.5}, "vacancy's_formation_energy_with_no_guest_eV": {"r²SCAN": 1.53, "PBEsol": 1.74, "RPBE": 1.46}, "in_r²SCAN": {"with_no_vacancy": {"distance_from_the_site_Å": 0.2, "neighbours": {"P": {"count": 1, "shortest_Å": 3.08, "mean_Å": 3.08}, "Ru": {"count": 13, "shortest_Å": 2.76, "mean_Å": 3.0}}, "charge_e": 1.58, "volume_Å³": 12.8, "moment_μB": 0.0}, "at_the_start": {"neighbours": {"P": {"count": 2, "shortest_Å": 2.69, "mean_Å": 2.95}, "Ru": {"count": 16, "shortest_Å": 2.73, "mean_Å": 3.26}}, "charge_e": 1.69, "volume_Å³": 13.7, "moment_μB": 0.0, "atoms_near": "P -0.06 0.00 -2.69; Ru 0.17 0.66 2.64; Ru -0.78 -1.85 2.03; Ru -1.36 1.79 -1.87; Ru 0.22 -2.15 -1.99; Ru 0.36 2.92 0.02; Ru 2.13 -0.95 1.82; Ru -2.08 -2.29 -0.39; Ru 1.44 1.79 -2.16; P 0.01 -3.20 0.21; Ru 3.35 0.06 -0.37; Ru 2.23 -2.59 -0.30; Ru 2.51 1.75 1.56; Ru -3.16 -0.11 -1.64"}}}, {"hop": 3, "cell": 2, "between_sites_of": "Ru", "barrier_eV": {"r²SCAN": 0.66, "PBEsol": 0.77, "RPBE": 0.61}, "end_over_start_eV": {"r²SCAN": 0.55, "PBEsol": 0.78, "RPBE": 0.52}, "substitution_energy_eV": {"r²SCAN": -1.36, "PBEsol": -1.26, "RPBE": -1.22}, "binding_to_the_vacancy_eV": {"r²SCAN": 0.5, "PBEsol": 0.56, "RPBE": 0.47}, "activation_over_the_host's_own_atom_eV": {"r²SCAN": -0.51, "PBEsol": -0.44, "RPBE": -0.48}, "barrier_of_the_host's_own_atom_eV": {"r²SCAN": 0.67, "PBEsol": 0.65, "RPBE": 0.62}, "vacancy's_formation_energy_with_no_guest_eV": {"r²SCAN": 1.16, "PBEsol": 1.36, "RPBE": 1.12}, "log10_of_the_hop's_rate_per_s": {"100 °C": {"r²SCAN": 3.9, "PBEsol": 2.4, "RPBE": 4.6, "spread": 2.2}, "400 °C": {"r²SCAN": 8.2, "PBEsol": 7.4, "RPBE": 8.6, "spread": 1.2}}, "in_r²SCAN": {"with_no_vacancy": {"distance_from_the_site_Å": 0.2, "neighbours": {"P": {"count": 3, "shortest_Å": 2.72, "mean_Å": 3.01}, "Ru": {"count": 13, "shortest_Å": 2.73, "mean_Å": 3.0}}, "charge_e": 1.61, "volume_Å³": 12.5, "moment_μB": 0.0}, "at_the_start": {"neighbours": {"P": {"count": 2, "shortest_Å": 2.74, "mean_Å": 2.86}, "Ru": {"count": 13, "shortest_Å": 2.78, "mean_Å": 3.09}}, "charge_e": 1.64, "volume_Å³": 13.3, "moment_μB": 0.0, "atoms_near": "P 1.03 2.50 0.40; Ru 2.75 0.08 0.42; Ru -2.37 1.19 -0.94; Ru -0.44 -2.55 -1.25; Ru 1.17 -2.28 1.30; Ru -1.16 -0.46 -2.63; Ru -1.74 -2.00 1.23; Ru 0.96 1.34 2.47; P -2.57 -1.24 -0.82; Ru -1.14 2.70 1.10; Ru -0.50 2.01 -2.43; Ru 2.00 2.12 -1.55; Ru -0.72 -0.72 3.15; Ru -2.91 0.62 1.56"}, "at_the_top": {"neighbours": {"P": {"count": 3, "shortest_Å": 2.86, "mean_Å": 2.9}, "Ru": {"count": 11, "shortest_Å": 2.58, "mean_Å": 3.07}}, "charge_e": 1.58, "volume_Å³": 13.3, "moment_μB": 0.0, "atoms_near": "Ru 1.73 0.81 1.73; Ru -2.18 0.00 -1.40; P -0.55 2.54 1.20; P 0.98 -2.68 0.58; Ru 0.19 -1.53 2.47; P -0.17 -1.61 -2.43; Ru -2.18 -1.94 0.35; Ru 0.71 1.30 -2.61; Ru 2.74 0.97 -0.86; Ru 1.95 -1.75 -1.53; Ru 1.18 2.96 -0.23; Ru -1.23 2.67 -1.39; Ru -2.91 1.96 0.37; P -3.43 -0.16 0.92"}, "moving_most_across_the_top": "the guest", "at_the_end": {"neighbours": {"P": {"count": 3, "shortest_Å": 2.84, "mean_Å": 2.9}, "Ru": {"count": 12, "shortest_Å": 2.68, "mean_Å": 3.13}}, "charge_e": 1.61, "volume_Å³": 13.4, "moment_μB": 0.0}, "jump_Å": 1.99, "neighbours_left_behind": 6, "other_atoms_that_moved_over_1_Å": ["P 1.1"], "band": [[0.0, 0.0], [0.1, 0.19], [0.2, 0.25], [1.1, 0.5], [1.4, 0.59], [1.7, 0.64], [1.9, 0.57], [2.0, 0.51]], "moved_with_spin": false, "rise_in_the_cell's_pressure_from_start_to_top_GPa": 0.35, "estimated_change_at_a_relaxed_volume_eV": {"barrier": -0.01}}}, {"hop": 4, "cell": 3, "between_sites_of": "Ru", "no_barrier": "The guest hardly rests at its start, as its path rises by under 0.05 eV, on the band or in the single points.", "no_binding": "The pair falls from its start with hardly any barrier, so that is no resting place.", "substitution_energy_eV": {"r²SCAN": -0.07, "PBEsol": -0.02, "RPBE": -0.02}, "barrier_of_the_host's_own_atom_eV": {"r²SCAN": 1.0, "PBEsol": 0.92, "RPBE": 0.97}, "vacancy's_formation_energy_with_no_guest_eV": {"r²SCAN": 1.51, "PBEsol": 1.84, "RPBE": 1.46}, "in_r²SCAN": {"with_no_vacancy": {"distance_from_the_site_Å": 0.1, "neighbours": {"P": {"count": 3, "shortest_Å": 2.7, "mean_Å": 3.05}, "Ru": {"count": 14, "shortest_Å": 2.68, "mean_Å": 3.04}}, "charge_e": 1.54, "volume_Å³": 12.2, "moment_μB": 0.0}, "at_the_start": {"neighbours": {"P": {"count": 2, "shortest_Å": 2.77, "mean_Å": 2.78}, "Ru": {"count": 12, "shortest_Å": 2.68, "mean_Å": 3.11}}, "charge_e": 1.62, "volume_Å³": 13.4, "moment_μB": 0.0}}}], "run_times": ["r²SCAN relaxations and elastic bands in our DFT code, for a hop into a vacancy, 4 runs (99 atoms): 25 to 40 s each on one H200.", "searches for lower electronic states, and single points in r²SCAN, PBEsol and RPBE, in our DFT code, 6 runs (99 to 100 atoms): 35 to 132 s each on one H200.", "a search for paths on the learned potential PET-MAD-S 1.6, 4 runs (99 atoms): 44 to 457 s each on 4 vCPUs (AMD EPYC, Intel Xeon).", "r²SCAN relaxations and elastic bands in our DFT code, for a hop into a vacancy, 4 runs (99 atoms): 16 to 50 s each on one H100.", "searches for lower electronic states, and single points in r²SCAN, PBEsol and RPBE, in our DFT code, 9 runs (99 to 100 atoms): 33 to 100 s each on one H100.", "r²SCAN relaxations in our DFT code, of a guest on the host's site, 4 runs (100 atoms): 135 to 201 s each on 8 vCPUs (AMD EPYC 9755).", "r²SCAN relaxation of an element's crystal in our DFT code, 2 runs (2 atoms): 12 to 22 s each on 8 vCPUs (AMD EPYC).", "PBEsol relaxation of an element's crystal in our DFT code, 2 runs (2 atoms): 9 to 14 s each on 8 vCPUs (AMD EPYC).", "RPBE relaxation of an element's crystal in our DFT code, 2 runs (2 atoms): 8 to 13 s each on 8 vCPUs (AMD EPYC)."]}